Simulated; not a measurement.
{"formula": "Rb5SbO4F2", "space_group": "Amm2", "property": "refractive index and optical absorption", "method": {"name": "r²SCAN by independent particles, moved to HSE06's gap, without excitons, local fields, phonons or spin–orbit coupling", "program": "dft", "known_error": "In our tests on 54 crystals with direct gaps over 1.2 eV, it missed the refractive index measured below the gap by 3% on average, while Abbe numbers were about a quarter too high, and absorption near the edge was often only half the measured."}, "notes": ["If p, d or f levels of Sb form a band edge, spin–orbit coupling mixes them, which can brighten a weak or forbidden transition, though not one that parity forbids, and can shrink the spread between polarisations.", "The remaining notes are on the crystal's structure and ground state.", "The gap in r²SCAN is typically 20 to 30% too narrow, by our tests."], "structure": {"cell": {"a": 8.074, "b": 10.349, "c": 6.592}, "sites": [["Rb", "2a", 0, 0, 0], ["Rb", "8f", 0.2597, 0.1835, 0.4898], ["Sb", "2b", 0.5, 0, -0.0038], ["O", "4c", 0.3107, 0, 0.1645], ["O", "4e", 0.5, 0.1467, 0.8254], ["F", "4d", 0, 0.2145, 0.754]], "relaxed_in": "r²SCAN", "starting_structure": "a calculated one from the Alexandria database"}, "values": {"refractive_index_at_long_wavelengths": 1.56, "electronic_permittivity": 2.44, "refractive_index_at_589_nm": 1.58, "birefringence_at_long_wavelengths": 0.001, "birefringence_at_589_nm": 0.001, "abbe_number": 41, "onset_of_direct_absorption_at_1_per_μm_eV": 5.0, "onset_above_band_gap_eV": 0.38, "onset_of_direct_absorption_at_10_per_μm_eV": 5.4, "direct_absorption_at_589_nm_per_μm": 0, "efficiency_of_an_ideal_solar_cell_0.5_μm_thick_by_direct_absorption_percent": 0.0}, "ground_state": {"method": "r²SCAN", "program": "dft", "energy_above_hull_meV_per_atom": 19, "magnetic_order": "none"}, "notes_on_the_results": {"notes": ["Every transition is moved up by 1.09 eV, which makes the least direct gap 4.62 eV, as in HSE06. That is also its band gap.", "The transition across r²SCAN's least direct gap, at Γ, is weak: its Kane energy 2|p|²/m is 0.07 eV, as a mean over polarisations (0.22 along a, 0.00 along b and 0.00 along c). The first transition at that point whose mean Kane energy is 1 eV or more lies 0.36 eV higher.", "Direct absorption that is under 1 per μm, but can still matter in a thick piece, begins at the least direct gap of 4.62 eV.", "Some polarisation reaches 1 per μm at 4.97 eV, and at 5.15 eV all of them do, a spread of 0.18 eV. By axis, it is first reached at 5.15 eV along a, 4.97 eV along b and 5.12 eV along c.", "Up to 12 eV, the mean ε₂, smoothed by 0.1 eV, has peaks of 1.7 at 6.3 eV, 1.6 at 8.5 eV, 1.6 at 9.5 eV and 2.0 at 10.8 eV.", "The onsets share the error of HSE06's gap. In our tests on crystals other than halides to which it gave 4 to 6 eV, HSE06 missed 14 measured band gaps by 0.4 eV on average, nearly always too narrow, and 28 edges of absorption by as much, either way."]}, "run_times": {"this_property": ["HSE06 single point with band energies (12 atoms, 3×3×3 k-mesh, bands at 5 k-points): 9 s on 16 vCPUs (AMD EPYC).", "r²SCAN single point with independent-particle optics (12 atoms, 60 k-points, 30-point k-mesh for the optics, 101 bands, k·p interpolation between the k-points): 43 s on 4 vCPUs (Intel Xeon).", "r²SCAN single point with independent-particle optics (12 atoms, 60 k-points, 1 k-point for the optics, 27 empty bands): 21 s on 4 vCPUs (Intel Xeon).", "Together these used 6.7 vCPU-minutes."]}}